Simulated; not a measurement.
{"formula": "MgCl2·4H2O", "space_group": "Pbcn", "property": "orbital make-up of the electronic states", "method": {"name": "r²SCAN+rVV10, with Löwdin's projections of the states", "program": "our DFT code", "known_error": "In our tests on 61 crystals, our DFT code and VASP agreed within 0.05 eV on a centre and 1 point on a share nine times in ten, but another choice of orbitals often changes a share by 10 to 60% of itself, and typically moves a centre by 0.1 eV, or by 0.3 for an early metal's d and 0.7 for a metal's p."}, "notes": ["Our DFT code projects the states on free atoms' orbitals, made orthogonal by Löwdin's method, and our own script averages over energy, so counts and shares are approximate.", "A shell's centre is the mean energy of the middle 80% of its filled states, over all its element's atoms, and its marks are the means around their 10% and 90% points. Its count includes its share of the bonds, so a formally empty shell has one too.", "What a shell has below the lowest energy that is counted, as in the 2s bands of N, O and F, is left out, so its count can be short.", "Energies are from the valence-band top, and states are counted down to −12 eV. A shell may have gaps between its marks, so its centre is a mean and needn't be a level. Weight in a distant band can pull a mark far out, and the centre too.", "The shares of the highest filled and the lowest empty state are means over any states that are degenerate with them. Those within 0.3 eV can differ, since a flatter band nearby can outweigh that state.", "The remaining notes are on the crystal's structure and ground state.", "In a crystal of molecules, the gap in r²SCAN+rVV10 was typically 35 to 45% narrower than by G₀W₀ in our tests."], "caution": "Some of these results are doubtful; see the notes after them.", "values": {"filled_shells": {"O 2p": {"electrons_per_atom": 5.1, "centre_eV": -3.56, "lower_mark_eV": -6.8, "upper_mark_eV": -0.7}, "H 1s": {"electrons_per_atom": 0.4, "centre_eV": -6.27, "lower_mark_eV": -6.9, "upper_mark_eV": -3.0}, "Cl 3p": {"electrons_per_atom": 5.7, "centre_eV": -0.54, "lower_mark_eV": -1.7, "upper_mark_eV": -0.2}}, "shares_within_0.3_eV_of_the_valence_band_top_percent": {"Cl 3p": 79, "O 2p": 20, "H 1s": 1, "the rest": 1}, "shares_within_0.3_eV_of_the_conduction_band_bottom_percent": {"H 1s": 46, "O 2p": 2, "Cl 3p": 1, "the rest": 51}, "shares_of_the_highest_filled_state_percent": {"Cl 3p": 73, "O 2p": 26, "H 1s": 1}, "shares_of_the_lowest_empty_state_percent": {"H 1s": 46, "O 2p": 1, "the rest": 52}}, "structure": {"cell": {"a": 6.894, "b": 8.306, "c": 10.995}, "sites": [["Mg", "4c", 0, 0.1241, 0.25], ["O", "4c", 0, 0.3708, 0.25], ["O", "4c", 0, 0.8774, 0.25], ["O", "8d", 0.2136, 0.1244, 0.1217], ["H", "8d", 0.0712, 0.1938, 0.8046], ["H", "8d", 0.07, 0.4419, 0.3053], ["H", "8d", 0.2257, 0.2166, 0.0673], ["H", "8d", 0.2291, 0.0321, 0.0678], ["Cl", "8d", 0.235, 0.3762, 0.9104]], "relaxed_in": "r²SCAN+rVV10", "starting_structure": "a measured one from the Crystallography Open Database"}, "ground_state": {"method": "r²SCAN+rVV10", "program": "our DFT code", "energy_above_hull_meV_per_atom": 0, "magnetic_order": "none"}, "notes_on_the_results": {"notes": ["The rest of the states lies in shells that aren't named, such as most elements' outer s, or in no orbital, as between the atoms. At the conduction-band bottom it is so large that the named shells are a poor description. Most metals' empty p shells aren't projected on, so their neighbours' counts and shares take in part of that weight.", "The remaining notes are on the crystal's structure and ground state.", "Its volume ends 7% smaller than in the measured structure from which it began. The calculation leaves out thermal and zero-point expansion."]}, "run_times": {"this_property": ["Our DFT code, r²SCAN+rVV10 single point with density of states (60 atoms, 36 k-points, 280-point k-mesh for the density of states): 69 s on 16 vCPUs (Intel Xeon)."]}}